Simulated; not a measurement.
{"series": "Guests put into the same voids of amorphous TiN, in which only the guest changes", "guest": "K", "host": "amorphous TiN", "what": "One extra K atom, put in turn into each cell's roomiest void and the roomiest that lies 4.5 Å or more from that, and the lowest way that was found out of the place in which it comes to rest. That can be the site of a host atom, which it has pushed away. These are single hops, often uphill or with neighbours moving too, and not a path across the film.", "method": "Plane-wave PAW DFT in our DFT code, in neutral cells at the host's own lattice, with a Gaussian smearing of 0.1 eV and no vibrational terms. r²SCAN relaxed the atoms to about 0.025 eV/Å, and ran climbing-image elastic bands to 0.06, at the one k-point (¼, ¼, ¼) and without the program's default test that a top has only one unstable direction. Its energies are single points with a search for lower electronic states, on a shifted 2×2×2 mesh, with a smooth cutoff centred on 510 eV, and are extrapolated to no smearing. PBEsol and RPBE have the same structures, scaled to the host's volume in that functional, with no relaxation or search of their own, so a very low barrier can come out negative. They start from r²SCAN's state, or for a foreign guest from V to Ni afresh, with a moment on it.", "search": "The learned potential PET-MAD-S 1.6 let the guest fall, up to six times, to any lower state that it found within 2 Å or behind a barrier under 0.3 eV. It then pulled it in up to 16 directions until it rested in a well 2 Å or more away, and relaxed up to six of those paths. r²SCAN ran up to four of the lowest. From r²SCAN's start, another learned potential then made bands to up to 32 points around the guest, and r²SCAN ran up to three of the lowest. Where r²SCAN met a lower start, both searches proposed again from there, for up to six rounds in all. r²SCAN's lowest band from the last start that moves the guest 1.8 Å or more is given, with any that ends in a well preferred. In 1 of the voids a like guest's result pointed to a much lower path or site, so its path, or its whole structure with this guest in its place, was tried too, with more rounds from any lower start. ", "definitions": "The solution energy is the cell's with the guest, less the host's and that of an atom of the guest's element. Where the host relaxed to a lower state once the guest was taken out, that state is the reference (host_settled_by_eV). The barrier is the path's top over its start, and the top over the element is the sum of those two. Any settling of the glass along the path counts in its top and end. Where the guest's resting place includes the chief moves of a still lower state, which the same cell reached once a guest was taken out in another run, that one is the reference (host_settled_in_another_run_by_eV). An element's reference is its crystal, relaxed in each functional: body-centred cubic K. A rate is (kT/h) exp(−barrier/kT), with that prefactor assumed, for a guest that is already at the start. It ignores the hop back, and so is no rate of diffusion. Neighbours lie within 0.45 Å of the sum of the two covalent radii. Charges and volumes are Bader's, and are null where the program warned of unstable basins at or beside the guest, and for Be, whose charges proved erratic. Moments are Hirshfeld's, and in a host that is otherwise no magnet a small one on the cell alone may be an artefact. atoms_near lists those within 3.6 Å of the guest, by their x, y and z from it in Å. band is at the one k-point, and gives each image's distance of the guest from its start in Å, and its energy in eV. Of the other bands, an unfinished one was usually stopped as too high, so its top is no saddle, and one to no well ends under 0.05 eV below its top. band's_warnings are the program's own codes. estimated_change_at_a_relaxed_volume_eV comes from the pressures and the bulk modulus, and isn't included in any value.", "lab_check": "This missed its check. It rests on three loose measurements of Cu's activation energy, with a mark of 25% on average. The last probably includes the energy of solution, and our mean top over the element is 58% under it. We found no value that we could use for amorphous Ta–N, Ta–Si–N, Ti–Si–N, W–N or a carbide. In 32 scored cases in metallic glasses the same barrier was on average 53% off, and too low in all. So these single hops' barriers and rates shouldn't be taken for those of long-range diffusion. No solution energy was checked.", "known_errors": "Sites differ, so in nitrides and carbides a case's mean solution energy has a standard error of about 0.24 eV (34% of its typical size), and its mean barrier one of 0.23 eV (18%). In other hosts those are 0.16 eV (26%) and 0.18 eV (16%). A missed path leaves a barrier too high, and a missed site leaves a solution energy too high and usually its barrier too low. A settling of the glass that no run exposed counts as binding, and leaves a solution energy too low. The later rounds of the search lowered the first round's top by over 0.1 eV in 161 of 791 voids. In 5% of hops the motion across the top is chiefly the host's, so the barrier of the guest's own step may differ. In 15 cases, a search twice as hard from another seed moved 90 solution energies by a mean of 0.24 eV (31% of their mean size): 22 down and 14 up by over 0.1 eV, and at worst by 2.0. It moved 88 barriers by a mean of 0.29 eV (22% of their mean size): 22 down and 24 up by over 0.1 eV, and at worst by 2.5. It moved those 15 cases' mean barriers by a mean of 0.16 eV (12% of their mean size). Going from the one k-point to the mesh moved 1309 barriers of voids and vacancies by a mean of 0.05 eV (5% of their mean size), and a 3×3×3 mesh then moved 16 voids' barriers by a mean of 0.02 eV (1% of their mean size). VASP's r²SCAN, on the same structures, differed from 23 barriers by a mean of 0.005 eV (0.5% of their mean size). The test of a top's order left 13 voids' barriers unchanged, 12 of them in metallic glasses. Three more, in trial cells of nitrides, gave no comparison, as the repeat found a lower start. No larger cell was tried.", "the_host": {"cells": "2 periodic cells with no surface, chosen from four or five for a low energy and no strong Bragg peak, though so small a cell can be partly ordered or demixed. Learned potentials quenched them from the melt (PET-MAD-S 1.6 at about 700 and 2000 K/ps), with springs to keep hot anions from pairing. The learned PET-MAD-S 1.6 annealed each briefly and kept whichever of 340 or more local disturbances, swaps of unlike atoms among them, lowered it, and r²SCAN relaxed it to about zero stress. Such a glass can still settle further, and a deposited film can be more porous, less pure or crystalline.", "atoms_in_a_cell": {"N": 60, "Ti": 60}, "in_r²SCAN_without_spin": {"density_g_cm3": 4.77, "one_cell's_rough_bulk_modulus_GPa": 200, "states_at_the_Fermi_level_per_eV_and_atom": 0.4, "mean_Bader_charges_e": {"N": -1.73, "Ti": 1.73}}}, "over_the_voids": {"solution_energy_eV": {"count": 4, "mean": {"r²SCAN": 2.75, "PBEsol": 2.42, "RPBE": 3.01}, "r²SCAN's_range": [1.22, 3.88], "r²SCAN's_standard_error": 0.65, "methods'_agreement_beyond_0.05_eV": {"on_each_member's_sign": {"agree": 4, "disagree": 0}, "on_each_pair's_order": {"agree": 5, "disagree": 1}}}, "barrier_eV": {"count": 4, "mean": {"r²SCAN": 2.08, "PBEsol": 2.1, "RPBE": 2.02}, "r²SCAN's_range": [3.69], "r²SCAN's_standard_error": 0.59, "methods'_agreement_beyond_0.05_eV": {"on_each_member's_sign": {"agree": 4, "disagree": 0}, "on_each_pair's_order": {"agree": 6, "disagree": 0}}}, "top_over_the_element_eV": {"count": 4, "mean": {"r²SCAN": 4.83, "PBEsol": 4.52, "RPBE": 5.02}, "r²SCAN's_range": [3.51, 5.95], "r²SCAN's_standard_error": 0.5, "methods'_agreement_beyond_0.05_eV": {"on_each_member's_sign": {"agree": 4, "disagree": 0}, "on_each_pair's_order": {"agree": 5, "disagree": 0, "too_close_to_tell": 1}}}}, "voids": [{"cell": 1, "doubts": ["Some of these results are doubtful; see the notes after them."], "solution_energy_eV": {"r²SCAN": 3.76, "PBEsol": 3.53, "RPBE": 4.01}, "barrier_eV": {"r²SCAN": 2.19, "PBEsol": 2.21, "RPBE": 2.01}, "top_over_the_element_eV": {"r²SCAN": 5.95, "PBEsol": 5.74, "RPBE": 6.01}, "end_over_start_eV": {"r²SCAN": 1.56, "PBEsol": 1.5, "RPBE": 1.44}, "log10_of_the_hop's_rate_per_s": {"100 °C": {"r²SCAN": -16.7, "PBEsol": -17.0, "RPBE": -14.2, "spread": 2.8}, "400 °C": {"r²SCAN": -3.3, "PBEsol": -3.4, "RPBE": -1.9, "spread": 1.5}}, "host_settled_by_eV": {"r²SCAN": 0.72}, "in_r²SCAN": {"start's_distance_from_the_void_Å": 0.5, "at_the_start": {"neighbours": {"N": {"count": 7, "shortest_Å": 2.35, "mean_Å": 2.71}, "Ti": {"count": 13, "shortest_Å": 2.45, "mean_Å": 3.22}}, "charge_e": 0.59, "volume_Å³": 13.4, "moment_μB": 0.0}, "host_atoms_displaced_over_1_Å_at_the_start": {"Ti": 1}, "rise_in_the_cell's_pressure_on_insertion_GPa": 2.73, "estimated_change_at_a_relaxed_volume_eV": {"solution_energy": -0.1, "barrier": -0.14}, "at_the_top": {"neighbours": {"N": {"count": 8, "shortest_Å": 2.51, "mean_Å": 2.81}, "Ti": {"count": 12, "shortest_Å": 2.47, "mean_Å": 3.12}}, "charge_e": 0.58, "volume_Å³": 13.3, "moment_μB": 0.0, "cell's_moment_μB": 0.5}, "moving_most_across_the_top": "Ti, 2.9 Å from the guest", "at_the_end": {"neighbours": {"N": {"count": 7, "shortest_Å": 2.45, "mean_Å": 2.68}, "Ti": {"count": 12, "shortest_Å": 2.46, "mean_Å": 3.08}}, "charge_e": 0.56, "volume_Å³": 12.8, "moment_μB": 0.0, "cell's_moment_μB": 0.4}, "jump_Å": 3.8, "neighbours_left_behind": 15, "other_atoms_that_moved_over_1_Å": ["N 2.2", "Ti 1.3", "Ti 1.1"], "band": [[0.0, 0.0], [0.1, 0.89], [0.2, 1.45], [0.2, 0.73], [0.1, 1.13], [1.0, 1.49], [2.2, 1.94], [3.0, 2.1], [3.3, 2.03], [3.5, 2.15], [3.8, 1.52]], "other_bands'_tops_eV": ["2.32", "1.24 (to no well)"], "proposed_paths_that_gave_no_band": 1, "moved_with_spin": false, "rise_in_the_cell's_pressure_from_start_to_top_GPa": 1.22}, "notes_on_the_results": {"doubts": ["The host settled by 0.7 eV around this guest, so its cell is no longer quite the one that other guests met."]}}, {"cell": 1, "solution_energy_eV": {"r²SCAN": 3.88, "PBEsol": 3.46, "RPBE": 3.96}, "barrier_eV": {"PBEsol": 1.01, "RPBE": 1.1}, "top_over_the_element_eV": {"PBEsol": 4.48, "RPBE": 5.06}, "end_over_start_eV": {"PBEsol": 0.34, "RPBE": 0.5}, "log10_of_the_hop's_rate_per_s": {"100 °C": {"r²SCAN": -1.2, "PBEsol": -0.8, "RPBE": -2.0, "spread": 1.2}, "400 °C": {"r²SCAN": 5.3, "PBEsol": 5.6, "RPBE": 4.9, "spread": 0.7}}, "in_r²SCAN": {"start's_distance_from_the_void_Å": 1.2, "at_the_start": {"neighbours": {"N": {"count": 6, "shortest_Å": 2.44, "mean_Å": 2.55}, "Ti": {"count": 13, "shortest_Å": 2.61, "mean_Å": 3.31}}, "charge_e": 0.66, "volume_Å³": 13.6, "moment_μB": 0.0, "atoms_near": "N 1.40 -0.02 -2.00; N -0.88 -2.20 -0.62; N -2.22 0.09 1.24; Ti -0.83 -0.57 2.41; N -1.94 0.58 -1.65; N 0.12 2.37 1.09; N 1.14 -0.37 2.36; Ti 1.97 1.40 1.23; Ti -0.36 0.50 -2.78; Ti 0.59 -2.03 -2.01; Ti -1.78 2.11 1.53; Ti -2.31 -1.45 -1.93; N 2.24 -2.51 -0.24; Ti 3.00 -0.96 -1.21; Ti 2.66 -1.50 1.61; Ti -1.63 2.65 -1.56; Ti 2.08 1.90 -2.17; Ti -3.50 0.59 -0.32; N 3.51 0.03 0.65; N 2.55 2.48 -0.28; N 0.15 2.48 -2.57"}, "host_atoms_displaced_over_1_Å_at_the_start": {"N": 1, "Ti": 2}, "rise_in_the_cell's_pressure_on_insertion_GPa": 3.37, "estimated_change_at_a_relaxed_volume_eV": {"solution_energy": -0.22, "barrier": 0.04}, "at_the_top": {"neighbours": {"N": {"count": 8, "shortest_Å": 2.38, "mean_Å": 2.74}, "Ti": {"count": 11, "shortest_Å": 2.58, "mean_Å": 3.11}}, "charge_e": 0.62, "volume_Å³": 13.3, "moment_μB": 0.0, "atoms_near": "N 0.28 1.80 1.53; N -1.85 -0.23 -1.57; N 1.57 -0.81 -1.75; Ti -0.04 -2.25 1.27; Ti -0.18 -0.35 -2.58; N -1.78 -1.19 1.55; Ti 2.26 0.59 1.49; N 1.14 -0.99 2.35; Ti -0.75 0.29 2.69; Ti -1.53 1.87 -1.50; N 0.32 1.63 -2.43; N -0.71 -2.94 -0.40; N 2.69 1.70 -0.08; Ti 2.24 1.13 -1.99; Ti 1.19 3.10 0.13; N -2.81 1.82 0.06; Ti -3.38 -0.20 -0.30; Ti 0.81 -2.83 -1.81"}, "moving_most_across_the_top": "Ti, 2.6 Å from the guest", "at_the_end": {"neighbours": {"N": {"count": 8, "shortest_Å": 2.31, "mean_Å": 2.69}, "Ti": {"count": 14, "shortest_Å": 2.44, "mean_Å": 3.32}}, "charge_e": 0.64, "volume_Å³": 13.0, "moment_μB": 0.0}, "jump_Å": 4.16, "neighbours_left_behind": 14, "other_atoms_that_moved_over_1_Å": ["Ti 2.0", "Ti 1.9", "N 1.2"], "band": [[0.0, 0.0], [0.4, 0.34], [0.6, 0.5], [0.8, 0.97], [0.8, 1.14], [0.5, 0.72], [1.0, 0.67], [1.4, 0.15], [2.3, 0.7], [3.8, 0.61], [4.2, 0.25]], "band's_warnings": ["neb_end_point"], "other_bands'_tops_eV": ["1.89", "1.89", "2.34 (unfinished)"], "moved_with_spin": false, "rise_in_the_cell's_pressure_from_start_to_top_GPa": -0.31}}, {"cell": 2, "doubts": ["Some of these results are doubtful; see the notes after them."], "solution_energy_eV": {"r²SCAN": 1.22, "PBEsol": 1.0, "RPBE": 1.65}, "barrier_eV": {"r²SCAN": 3.69, "PBEsol": 3.64, "RPBE": 3.56}, "top_over_the_element_eV": {"r²SCAN": 4.91, "PBEsol": 4.65, "RPBE": 5.2}, "end_over_start_eV": {"r²SCAN": 3.29, "PBEsol": 3.3, "RPBE": 3.12}, "log10_of_the_hop's_rate_per_s": {"100 °C": {"r²SCAN": -36.9, "PBEsol": -36.3, "RPBE": -35.2, "spread": 1.7}, "400 °C": {"r²SCAN": -14.5, "PBEsol": -14.1, "RPBE": -13.5, "spread": 1.0}}, "host_settled_by_eV": {"r²SCAN": 0.32}, "in_r²SCAN": {"start's_distance_from_the_void_Å": 0.2, "at_the_start": {"neighbours": {"N": {"count": 7, "shortest_Å": 2.37, "mean_Å": 2.76}, "Ti": {"count": 12, "shortest_Å": 2.73, "mean_Å": 3.22}}, "charge_e": 0.66, "volume_Å³": 14.4, "moment_μB": 0.0, "cell's_moment_μB": 0.5}, "host_atoms_displaced_over_1_Å_at_the_start": {}, "rise_in_the_cell's_pressure_on_insertion_GPa": 1.87, "estimated_change_at_a_relaxed_volume_eV": {"solution_energy": -0.14, "barrier": -0.16}, "at_the_top": {"neighbours": {"N": {"count": 7, "shortest_Å": 2.34, "mean_Å": 2.66}, "Ti": {"count": 10, "shortest_Å": 2.34, "mean_Å": 3.07}}, "charge_e": 0.57, "volume_Å³": 13.0, "moment_μB": 0.0, "atoms_near": "Ti 1.98 -1.22 -0.21; N 0.51 -1.83 1.36; N -1.89 1.34 0.50; N -0.81 0.61 -2.17; Ti -0.51 1.43 1.98; N 2.17 1.15 -0.62; Ti -2.35 -0.51 -1.12; N 0.87 -2.16 -1.75; N 1.47 1.30 2.18; Ti 1.04 1.75 -2.14; Ti 1.57 -0.80 2.61; N -1.99 -2.37 -0.60; Ti -1.73 2.30 -1.30; Ti -0.18 -3.19 -0.20; Ti 0.28 -0.76 -3.10; N 3.18 -0.76 1.41"}, "moving_most_across_the_top": "Ti, 2.3 Å from the guest", "at_the_end": {"neighbours": {"N": {"count": 6, "shortest_Å": 2.4, "mean_Å": 2.56}, "Ti": {"count": 11, "shortest_Å": 2.43, "mean_Å": 3.18}}, "charge_e": 0.6, "volume_Å³": 13.2, "moment_μB": 0.0, "cell's_moment_μB": 0.3}, "jump_Å": 3.28, "neighbours_left_behind": 12, "other_atoms_that_moved_over_1_Å": ["Ti 1.1"], "band": [[0.0, 0.0], [0.2, 0.14], [0.6, 0.83], [1.1, 1.96], [1.5, 2.83], [2.0, 3.44], [2.4, 3.52], [2.7, 3.58], [3.0, 3.63], [3.1, 3.4], [3.3, 3.28]], "other_bands'_tops_eV": ["3.63", "3.63", "4.16 (unfinished)"], "moved_with_spin": false, "rise_in_the_cell's_pressure_from_start_to_top_GPa": 1.14}, "notes_on_the_results": {"doubts": ["The host settled by 0.3 eV around this guest, so its cell is no longer quite the one that other guests met."]}}, {"cell": 2, "solution_energy_eV": {"r²SCAN": 2.13, "PBEsol": 1.69, "RPBE": 2.43}, "barrier_eV": {"r²SCAN": 1.38, "PBEsol": 1.53, "RPBE": 1.4}, "top_over_the_element_eV": {"r²SCAN": 3.51, "PBEsol": 3.22, "RPBE": 3.82}, "end_over_start_eV": {"r²SCAN": 1.25, "PBEsol": 1.33, "RPBE": 1.23}, "log10_of_the_hop's_rate_per_s": {"100 °C": {"r²SCAN": -5.8, "PBEsol": -7.7, "RPBE": -6.0, "spread": 1.9}, "400 °C": {"r²SCAN": 2.8, "PBEsol": 1.7, "RPBE": 2.7, "spread": 1.1}}, "host_settled_in_another_run_by_eV": {"r²SCAN": 0.33}, "in_r²SCAN": {"start's_distance_from_the_void_Å": 1.5, "at_the_start": {"neighbours": {"N": {"count": 7, "shortest_Å": 2.41, "mean_Å": 2.75}, "Ti": {"count": 14, "shortest_Å": 2.51, "mean_Å": 3.39}}, "charge_e": 0.68, "volume_Å³": 14.4, "moment_μB": 0.0}, "host_atoms_displaced_over_1_Å_at_the_start": {"N": 1, "Ti": 1}, "rise_in_the_cell's_pressure_on_insertion_GPa": 3.04, "estimated_change_at_a_relaxed_volume_eV": {"solution_energy": -0.31, "barrier": 0.07}, "at_the_top": {"neighbours": {"N": {"count": 7, "shortest_Å": 2.36, "mean_Å": 2.82}, "Ti": {"count": 13, "shortest_Å": 2.51, "mean_Å": 3.41}}, "charge_e": 0.7, "volume_Å³": 15.6, "moment_μB": 0.0, "atoms_near": "N 1.86 -0.49 1.38; Ti -2.24 0.19 -1.11; Ti 1.31 -2.30 0.54; N -0.92 1.17 -2.29; N -1.58 2.23 0.34; N -2.48 -1.13 0.61; N 1.12 2.59 0.69; Ti -0.15 2.75 -0.98; N -1.72 -1.50 -2.04; Ti 2.01 1.33 1.95; N 0.29 0.78 3.03; N -0.06 -3.19 -0.62; N 1.51 2.22 -1.97; Ti -0.43 2.61 2.05; Ti 0.91 0.77 -3.16; Ti -2.05 -2.71 -0.43; N 2.94 -1.85 -0.35; N 0.27 -2.63 2.31; Ti 1.28 -1.07 3.13"}, "moving_most_across_the_top": "the guest", "at_the_end": {"neighbours": {"N": {"count": 7, "shortest_Å": 2.46, "mean_Å": 2.72}, "Ti": {"count": 11, "shortest_Å": 2.7, "mean_Å": 3.21}}, "charge_e": 0.65, "volume_Å³": 14.9, "moment_μB": 0.0, "cell's_moment_μB": 0.4}, "jump_Å": 2.73, "neighbours_left_behind": 14, "other_atoms_that_moved_over_1_Å": ["Ti 3.1"], "band": [[0.0, 0.0], [0.1, 0.09], [0.1, 0.4], [0.2, 0.91], [0.2, 0.86], [0.2, 0.95], [0.2, 1.04], [0.2, 1.3], [0.2, 1.03], [1.4, 1.37], [2.7, 1.26]], "moved_with_spin": false, "rise_in_the_cell's_pressure_from_start_to_top_GPa": -0.43}}], "run_times": ["a search for paths on the learned potential PET-MAD-S 1.6 (121 atoms): 3,742 s on 16 vCPUs (AMD EPYC).", "r²SCAN relaxations and elastic bands in our DFT code, for a guest in a void, 13 runs (121 atoms): 33 to 138 s each on one H100.", "searches for saddles and their ends with a learned potential, and not DFT, 6 runs (121 atoms): 6 to 172 s each on one shared H100.", "a search for paths on the learned potential PET-MAD-S 1.6, 4 runs (121 atoms): 2,118 to 3,438 s each on 4 vCPUs (AMD EPYC, Intel Xeon).", "searches for lower electronic states, and single points in r²SCAN, PBEsol and RPBE, in our DFT code, 6 runs (120 to 121 atoms): 37 to 135 s each on one H100.", "r²SCAN relaxation of an element's crystal in our DFT code (1 atoms): 8 s on 8 vCPUs (AMD EPYC).", "PBEsol relaxation of an element's crystal in our DFT code (1 atoms): 7 s on 8 vCPUs (AMD EPYC).", "RPBE relaxation of an element's crystal in our DFT code (1 atoms): 8 s on 8 vCPUs (AMD EPYC).", "searches for lower electronic states, and single points in r²SCAN, PBEsol and RPBE, in our DFT code, 2 runs (120 atoms): 33 to 42 s each on one H200."]}